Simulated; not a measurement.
{"property": "core-level binding energies and their shifts (XPS)", "surface": "hydroxylated monoclinic ZrO₂(-111), with 4.5 bridging OH per nm²", "species": "What this step leaves on the surface.", "step": "First ligand exchange, on hydroxylated monoclinic ZrO₂(-111), with 4.5 bridging OH per nm²: Zr(NMe₂)₄ binds at O–H and loses NMe₂ as HNMe₂", "equation": "O–H* + Zr(NMe₂)₄ → O–Zr(NMe₂)₃* + HNMe₂", "notation": "A star marks what is bound to the surface. NMe₂ is dimethylamido.", "molecules": ["Zr(NMe₂)₄, tetrakis(dimethylamido)zirconium (TDMAZ)", "HNMe₂, dimethylamine"], "structure_from": "r²SCAN+rVV10 in our DFT code relaxed it, after a search with a learned potential. In that functional the step's energy is -3.22 eV, where a negative one is downhill. That doesn't show that the step occurs, and the product may have lower forms.", "series": ["Core levels after a step on several surfaces: Zr(NMe₂)₄ binds at X–H and loses NMe₂ as HNMe₂, changing the surface", "Core levels after a step on hydroxylated monoclinic ZrO₂(-111), with 4.5 bridging OH per nm²: M(NMe₂)₄ binds at O–H and loses NMe₂ as HNMe₂, changing the central atom M", "Core levels after a step on hydroxylated monoclinic ZrO₂(-111), with 4.5 bridging OH per nm²: ZrL₄ binds at O–H and loses L as HL, changing the ligand L", "Core levels after a step on hydroxylated monoclinic ZrO₂(-111), with 4.5 bridging OH per nm²: a precursor of Zr binds at O–H and loses NMe₂ as HNMe₂, changing the rest of the precursor", "Core levels after a step on hydroxylated monoclinic ZrO₂(-111), with 4.5 bridging OH per nm²: Zr(NMe₂)₄ loses one NMe₂ after another, the first as it arrives from the gas, changing the number of ligands already lost"], "slab": "The slab was cut from the bulk crystal, with 3 trilayers, of which the lowest is held. Water was split on it, at places that were sought with the learned potential PET-MAD and ranked in r²SCAN+rVV10. Its back has the same ending, which is held too. Here its cell has 78 O, 37 Zr, 29 H, 6 C and 3 N in all, on 1.33 nm², which makes 0.75 of the added species per nm². Every OH bridges two Zr, whereas half of those on the like face of HfO₂ are terminal, so the two differ in their sites as well as their cation.", "definition": "A binding energy is the energy that takes one electron out of that atom's core shell, with the other electrons relaxed and the nuclei held, as in the main line of an X-ray photoelectron spectrum (XPS). It counts from the clean face's vacuum level, with the substrate's own lines held where they are on the clean face, as spectra are aligned in practice. A measured spectrum counts from the sample's Fermi level, and so lies several eV lower, so it's the distances between the lines here, the substrate's included, that compare with one. A shift is this line less the other, so that a positive one is a higher binding energy. Its initial-state part is the change in the depth of the shell's Kohn–Sham level without a hole, and its final-state part is the rest, which is negative where the hole is better screened. Satellites, multiplets and vibrations are left out.", "method": "Plane-wave PAW DFT in VASP 6.6.1, in r²SCAN, HSE06 and PBEsol, all on that one structure, with a cutoff of 450 eV, real-space projectors, Gaussian smearing of 0.05 eV, the Γ point, and the Coulomb kernel cut off across the vacuum. The PAW files are O, Zr_sv, H, C and N_GW. Each energy is the difference of two self-consistent total energies, with and without the hole (ΔSCF). The hole is spherical and has no spin, and the rest of the core is frozen. The runs have no spin. The electron leaves the slab. Our own classical correction turns the thin slab, with a hole in every cell, into a thick solid with one hole. It treats the hole as a charge in a layered dielectric (after Komsa and Pasquarello, Phys. Rev. Lett. 110, 095505, 2013), whose permittivity is the slab's own answer to a field in r²SCAN. With a hole the bands' fillings are held, with few or no empty bands, so VASP's warnings of too few bands and of their order are expected. The energy is minimised until a step gains under 3 meV, or for at most 16 steps (twice, if those still gain over 30), in PBEsol from the ground state's orbitals, and then in each other functional from the last one's. That aims at the state which grows out of the ground state, though where the hole pulls an empty level down, electrons can drift into it. Charges are Bader's, from critic2, and count the hole's own. They're only a rough guide to a shift, since a hole makes its atom's basin swell, and the border between two atoms of one element moves easily. So a species' gain of Bader electrons overstates what the hole draws from the slab, most of all where its atom is bonded to the surface. A bond here is a distance within about 0.4 Å of the sum of two covalent radii.", "scale": "The calculation gives only differences, so each functional is made to match one measured line of each element, which no shift depends on: Zr 3d5/2 at 178.8 eV from the Fermi level in zirconium (as given by the X-Ray Data Booklet), with HSE06 made to match r²SCAN on ZrCl4 gas instead; N 1s at 405.52 eV in NH3 gas (as given by Jana and Herbert, 2023); C 1s at 290.84 eV in CH4 gas (as given by Wang and Chong, 2025); O 1s at 539.9 eV in H2O gas (as given by Ozaki et al., 2016). ", "known_errors": "Our lab check was on OH, water and small molecules on oxides, half of them on TiO₂. r²SCAN missed 14 measured shifts between two lines of one element in one sample by 0.30 eV on average, or 11% of their mean size (HSE06 by 0.31 eV and PBEsol by 0.29 eV), and by 1.1 at most, and had the right sign in 14 of the 14 of 0.2 eV or more. It missed 4 distances between lines of unlike elements by 0.34 eV on average, or 0.16% (HSE06 by 0.26 eV and PBEsol by 0.53 eV), and by 0.5 at most. That met our own marks. It had no case like this one, with such a species on this sort of substrate, so these values' errors may be larger. A transition metal's own line in a compound is less sure: r²SCAN missed 6 measured shifts of Ti, Cr, Fe and Co between gases by 0.45 eV on average, or 18% (HSE06 by 0.30 eV). The scale of Zr is set in a metallic crystal, and carries over to other materials less well. On such scales r²SCAN's binding energies of gases were off from measurements by -0.1 to +0.1 eV for Sn, -1.2 to -0.3 eV for Ti, -1.1 to -0.3 eV for Cr, +0.3 to +0.4 eV for Fe and +0.2 to +0.9 eV for Co (at most 0.3%), and no other element was tested. A distance between such a line and another element's has that error too, and shifts between like compounds should be surer. On the molecules by which we chose the PAW files, r²SCAN's shifts differed on average from those of all-electron PySCF, whose whole core relaxes, by 0.05 eV for Zr (2%; 4 molecules; 0.05 eV in the final-state part alone), 0.04 eV for N (1%; 8 molecules; 0.02 eV in the final-state part alone), 0.05 eV for C (1%; 10 molecules; 0.03 eV in the final-state part alone) and 0.03 eV for O (2%; 8 molecules; 0.05 eV in the final-state part alone). In tests on a few insulators and semiconductors, a line moved by 0.03 eV on average and 0.16 at most with the holes twice as far apart, at the same coverage (21 holes, in PBEsol); by 0.03 eV on average and 0.10 at most with a thicker slab (9 holes, in PBEsol); by 0.01 eV on average and 0.08 at most with a finer k-mesh (15 holes, in PBEsol); by 0.03 eV on average and 0.13 at most with a cutoff of 600 eV and exact projectors (9 holes, in r²SCAN). Between our thin slabs of one compound, the distance of the substrate's own lines from each other varies by up to about 0.4 eV (0.7 in SrTiO₃). No shift of a surface species from a free molecule was checked against measurements, and such a one also has the error of the face's vacuum level. The lines are for this coverage, and include the field of the species in the other cells. In three PBEsol tests outside metals, a quarter of the coverage moved a line by 0.14 to 0.37 eV, or 14 to 27% of the species' change to the vacuum level. A line also depends on its structure: bonds 0.02 Å shorter moved one molecule's Hf 4f by 0.22 eV.", "substrate": {"about": "Its own lines are of a hole on one atom near the clean slab's middle, which is only 5 Å under its outermost atoms, moved by their initial-state shifts to the mean of that element's atoms there.", "binding_energy_eV": {"Zr 3d5/2": {"r²SCAN": 186.1, "HSE06": 186.12, "PBEsol": 185.78}, "O 1s": {"r²SCAN": 534.66, "HSE06": 534.63, "PBEsol": 534.83}}, "standard_deviation_of_those_atoms'_levels_in_r²SCAN_eV": {"Zr": 0.05, "O": 0.22}, "electronic_permittivity_in_the_slab's_middle_in_r²SCAN": 4.9, "change_of_the_vacuum_level_from_the_clean_face's_in_r²SCAN_eV": -0.3}, "lines": [{"line": "Zr 3d5/2", "atom": "Zr1", "which_is": "Zr in C6H18N3Zr, bonded to 3 N, and to 2 O of the surface", "atoms_like_it_with_itself": 1, "bond_lengths_ang": {"N": [2.09, 2.19, 2.21], "surface O": [1.91, 2.2]}, "height_over_the_clean_face's_outermost_heavy_atom_ang": 1.2, "binding_energy_eV": {"r²SCAN": 185.26, "HSE06": 185.26, "PBEsol": 184.99}, "shifts": [{"from": "the substrate's own line", "eV": {"r²SCAN": -0.85, "HSE06": -0.87, "PBEsol": -0.8}, "initial-state_part_in_r²SCAN_eV": -0.84, "final-state_part_in_r²SCAN_eV": -0.01}, {"from": "free Zr(NMe2)4's Zr bonded to 4 N", "eV": {"r²SCAN": 0.04, "HSE06": 0.04, "PBEsol": 0.06}, "initial-state_part_in_r²SCAN_eV": 0.91, "final-state_part_in_r²SCAN_eV": -0.87}], "in_r²SCAN": {"bader_charge_without_and_with_the_hole_e": [2.43, 2.38], "species'_gain_of_bader_electrons_with_the_hole": 0.41, "correction_for_the_hole's_images_already_included_eV": 2.74}}, {"line": "N 1s", "atom": "N2", "which_is": "N in C6H18N3Zr, bonded to 2 C and Zr, and to Zr of the surface", "atoms_like_it_with_itself": 2, "bond_lengths_ang": {"C": [1.46, 1.47], "Zr": [2.19], "surface Zr": [2.41]}, "height_over_the_clean_face's_outermost_heavy_atom_ang": 0.9, "binding_energy_eV": {"r²SCAN": 402.61, "HSE06": 402.7, "PBEsol": 402.78}, "shifts": [{"from": "free Zr(NMe2)4's N bonded to 2 C and Zr", "eV": {"r²SCAN": -0.24, "HSE06": -0.18, "PBEsol": -0.23}, "initial-state_part_in_r²SCAN_eV": 0.79, "final-state_part_in_r²SCAN_eV": -1.03}], "in_r²SCAN": {"bader_charge_without_and_with_the_hole_e": [-1.31, -1.22], "species'_gain_of_bader_electrons_with_the_hole": 0.22, "range_of_the_like_atoms'_initial-state_shifts_from_this_one_eV": [0.0, 0.16], "correction_for_the_hole's_images_already_included_eV": 2.67}}, {"line": "C 1s", "atom": "C3", "which_is": "C in C6H18N3Zr, bonded to 3 H and N", "atoms_like_it_with_itself": 6, "bond_lengths_ang": {"H": [1.09, 1.1, 1.1], "N": [1.46]}, "height_over_the_clean_face's_outermost_heavy_atom_ang": 1.7, "binding_energy_eV": {"r²SCAN": 290.1, "HSE06": 290.13, "PBEsol": 290.05}, "shifts": [{"from": "free Zr(NMe2)4's C bonded to 3 H and N (the mean of 8 such atoms, at 290.89 eV in r²SCAN, which lie from 290.81 to 290.98)", "eV": {"r²SCAN": -0.79, "HSE06": -0.79, "PBEsol": -0.81}, "initial-state_part_in_r²SCAN_eV": 0.36, "final-state_part_in_r²SCAN_eV": -1.15}], "in_r²SCAN": {"bader_charge_without_and_with_the_hole_e": [0.34, -0.77], "species'_gain_of_bader_electrons_with_the_hole": 0.16, "range_of_the_like_atoms'_initial-state_shifts_from_this_one_eV": [-0.13, 0.2], "correction_for_the_hole's_images_already_included_eV": 2.73}}, {"line": "N 1s", "atom": "N4", "which_is": "N in C6H18N3Zr, bonded to 2 C and Zr", "atoms_like_it_with_itself": 1, "bond_lengths_ang": {"C": [1.44, 1.45], "Zr": [2.09]}, "height_over_the_clean_face's_outermost_heavy_atom_ang": 3.3, "binding_energy_eV": {"r²SCAN": 402.27, "HSE06": 402.3, "PBEsol": 402.47}, "shifts": [{"from": "free Zr(NMe2)4's N bonded to 2 C and Zr", "eV": {"r²SCAN": -0.58, "HSE06": -0.57, "PBEsol": -0.54}, "initial-state_part_in_r²SCAN_eV": 0.3, "final-state_part_in_r²SCAN_eV": -0.88}], "in_r²SCAN": {"bader_charge_without_and_with_the_hole_e": [-1.31, -1.21], "species'_gain_of_bader_electrons_with_the_hole": 0.22, "correction_for_the_hole's_images_already_included_eV": 2.94}}, {"line": "Zr 3d5/2", "atom": "Zr5", "which_is": "surface Zr bonded to 6 O, and to N of the species", "atoms_like_it_with_itself": 2, "bond_lengths_ang": {"O": [2.08, 2.08, 2.09, 2.19, 2.22, 2.31], "species N": [2.41]}, "height_over_the_clean_face's_outermost_heavy_atom_ang": -1.5, "binding_energy_eV": {"r²SCAN": 186.02, "HSE06": 186.06, "PBEsol": 185.69}, "shifts": [{"from": "the substrate's own line", "eV": {"r²SCAN": -0.09, "HSE06": -0.07, "PBEsol": -0.09}, "initial-state_part_in_r²SCAN_eV": -0.07, "final-state_part_in_r²SCAN_eV": -0.02}], "in_r²SCAN": {"bader_charge_without_and_with_the_hole_e": [2.65, 2.68], "range_of_the_like_atoms'_initial-state_shifts_from_this_one_eV": [0.0, 0.24], "correction_for_the_hole's_images_already_included_eV": 2.43}}, {"line": "O 1s", "atom": "O6", "which_is": "surface O bonded to 3 Zr, and to Zr of the species", "atoms_like_it_with_itself": 1, "bond_lengths_ang": {"Zr": [2.2, 2.22, 2.34], "species Zr": [2.2]}, "height_over_the_clean_face's_outermost_heavy_atom_ang": -0.9, "binding_energy_eV": {"r²SCAN": 534.57, "HSE06": 534.61, "PBEsol": 534.74}, "shifts": [{"from": "the substrate's own line", "eV": {"r²SCAN": -0.09, "HSE06": -0.02, "PBEsol": -0.09}, "initial-state_part_in_r²SCAN_eV": -0.02, "final-state_part_in_r²SCAN_eV": -0.07}], "in_r²SCAN": {"bader_charge_without_and_with_the_hole_e": [-1.37, -0.85], "correction_for_the_hole's_images_already_included_eV": 2.5}}, {"line": "O 1s", "atom": "O7", "which_is": "surface O bonded to Zr, and to Zr of the species", "atoms_like_it_with_itself": 1, "bond_lengths_ang": {"Zr": [2.08], "species Zr": [1.91]}, "hydrogen_bonds": ["accepted from O, 2.07 Å from the H"], "height_over_the_clean_face's_outermost_heavy_atom_ang": 0.4, "binding_energy_eV": {"r²SCAN": 534.42, "HSE06": 534.38, "PBEsol": 534.58}, "shifts": [{"from": "the substrate's own line", "eV": {"r²SCAN": -0.24, "HSE06": -0.25, "PBEsol": -0.25}, "initial-state_part_in_r²SCAN_eV": -0.21, "final-state_part_in_r²SCAN_eV": -0.03}], "in_r²SCAN": {"bader_charge_without_and_with_the_hole_e": [-1.24, -0.77], "correction_for_the_hole's_images_already_included_eV": 2.61}}], "agreement_of_the_functionals": {"shifts_whose_sign_they_agree_on": 5, "shifts_whose_sign_they_disagree_on": 0, "other_shifts_within_0.1_eV_of_zero_in_one_or_more": 3, "their_mean_span": "0.04 eV, or 11% of the shifts' mean size"}, "clean_face's_top_atoms'_binding_energies_in_r²SCAN_eV": ["O bonded to H and 2 Zr, 0.0 Å deep: 535.68", "O bonded to H and 2 Zr, 0.3 Å deep: 536.22", "Zr bonded to 7 O, 1.2 Å deep: 186.55", "O bonded to 3 Zr, 1.2 Å deep: 534.07", "Zr bonded to 6 O, 1.7 Å deep: 185.88", "O bonded to 4 Zr, 2.6 Å deep: 534.58", "Zr bonded to 7 O, 2.0 Å deep: 186.24", "O bonded to 3 Zr, 1.8 Å deep: 534.34", "O bonded to 3 Zr, 2.8 Å deep: 534.17"], "structure": {"about": "In Å, with z along the outward normal. The atoms with lines are numbered, and the rest of the species and the slab's nearest atoms follow.", "cell_ang": [[11.97, 0.0, 0.0], [-4.981, 11.115, 0.0], [0.0, 0.0, 26.0]], "atoms": ["Zr1 0.00 0.00 0.00", "N2 1.00 -1.93 -0.26", "C3 0.42 -3.05 0.48", "N4 -0.27 -0.16 2.06", "Zr5 0.99 -2.00 -2.67", "O6 0.57 0.10 -2.13", "O7 -1.73 0.00 -0.82", "C -1.60 -0.50 2.54", "C 0.65 -0.05 3.17", "H -1.60 -1.46 3.08", "H -1.98 0.26 3.24", "H -2.31 -0.57 1.71", "H 0.34 0.72 3.89", "H 1.66 0.21 2.83", "H 0.73 -0.99 3.73", "C -0.25 2.86 0.35", "N 0.89 2.02 -0.07", "C 2.01 2.33 0.83", "H -1.13 2.68 -0.28", "H -0.01 3.93 0.26", "H -0.53 2.65 1.39", "H 2.77 1.55 0.81", "H 2.49 3.29 0.57", "H 1.66 2.42 1.87", "C 2.32 -1.64 0.29", "H -0.63 -3.19 0.21", "H 0.94 -3.99 0.26", "H 0.49 -2.88 1.56", "H 2.75 -0.74 -0.17", "H 2.28 -1.50 1.38", "H 3.02 -2.47 0.10", "H -2.68 -1.82 -1.10", "O 2.97 -1.38 -2.89", "Zr -1.63 0.45 -2.85", "O -0.30 -3.56 -2.20", "O 0.96 -2.37 -4.74", "H 3.79 1.65 -1.01", "H 4.70 -1.33 -0.84", "O 2.23 -3.79 -2.37", "Zr 1.47 2.09 -2.42", "O 3.23 1.04 -1.50", "O -1.10 -1.49 -3.49", "H -1.73 -5.09 -0.80", "O 0.38 3.92 -2.15", "O 5.11 -2.12 -1.21", "O -0.34 2.03 -3.68", "O -3.60 -0.14 -2.78", "O 2.42 -6.36 -1.45", "H 2.92 -5.66 -1.00", "O -2.68 2.29 -2.72", "O 2.49 1.23 -4.02", "O 2.91 3.65 -2.38", "O -3.18 -2.56 -1.49", "O -1.26 -5.85 -1.18", "Zr 0.68 -5.44 -2.45"]}, "run_times": ["the ground state of a slab in VASP, in PBEsol and then r²SCAN and then HSE06, with its answer to a field (153 atoms): 4,181 s on 16 vCPUs (AMD EPYC).", "a core hole of a slab in VASP, in PBEsol and then r²SCAN and then HSE06, 7 runs (153 atoms): 1,850 to 3,127 s each on 16 vCPUs (AMD EPYC)."]}